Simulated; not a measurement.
{"formula": "Ga2SiTe", "space_group": "I-42d", "property": "lattice thermal conductivity", "of": {"temperature_K": 300}, "method": {"name": "the phonons' Boltzmann equation with three-phonon, four-phonon and isotope scattering, and wave-like tunnelling between branches, on forces from r²SCAN+rVV10", "program": "The DFT code, phono3py 4.13 and FourPhonon 1.3, with our own scripts for the force constants", "known_error": "In our test of r²SCAN near 300 K on 44 crystals that are bonded in three dimensions, it lay typically 13% above single crystals' measured values and 50% above polycrystals', and one in ten was off by a factor of 2."}, "notes": ["The crystal is taken as perfectly ordered, and any mixing of its elements on one kind of site, as in a solid solution, would usually lower the conductivity, and greatly if their masses differ widely.", "The conductivity is a mean over directions, for the perfect lattice as it is at 0 K, whether or not that survives to this temperature.", "The force constants were fitted to the forces in 140 randomly displaced supercells, with Born charges found by perturbation theory with r²SCAN.", "The strongest bonds set the cubic forces' share, which says little of a loosely held atom.", "The carriers' medians are weighted by the heat that each mode carries, and that of the free path needn't be the product of the other two. These medians follow whichever modes still carry the heat, so more scattering can raise them.", "Branches are counted from the lowest at each wavevector.", "The phonons' mesh has 1,210 wavevectors, and a listed mode's share of the heat is that of all its equivalent wavevectors together. The modes nearest Γ also stand for the longer waves that the mesh misses, so their shares, and those of the lowest frequencies, depend on the mesh.", "Tunnelling between branches is in the conductivity, and is left out of the shares of the heat and of the medians.", "The grains' walls are taken to scatter every phonon. The values by axis within one grain have the bulk crystal's tunnelling.", "Wavevectors q are in the reciprocal axes of the conventional cell.", "The values leave out spin–orbit coupling.", "The remaining notes are on the crystal's structure and ground state.", "Without spin–orbit coupling, a narrow gap in r²SCAN+rVV10 of a compound of Sb, Te, Hg or Tl can be too wide as well as too narrow.", "With spin–orbit coupling a gap in r²SCAN+rVV10 is usually too narrow, so it needn't be nearer the real one than the gap without."], "structure": {"cell": {"a": 5.882, "c": 11.786}, "sites": [["Ga", "8d", 0.2003, 0.25, 0.125], ["Si", "4a", 0, 0, 0], ["Te", "4b", 0, 0, 0.5]], "relaxed_in": "r²SCAN+rVV10", "starting_structure": "a calculated one from the Alexandria database"}, "values": {"conductivity_W_per_m_K": 12, "conductivity_by_axis_W_per_m_K": {"a": 13, "b": 13, "c": 11}, "isotopically_pure_conductivity_W_per_m_K": 13, "conductivity_in_100_nm_grains_W_per_m_K": 5.4, "conductivity_by_axis_within_one_100_nm_grain_W_per_m_K": {"a": 5.8, "b": 5.8, "c": 4.5}, "frequency_below_which_heat_is_carried_in_100_nm_grains_cm-1": {"50%": 62, "90%": 127}, "percent_of_heat_by_the_lowest_three_branches_in_100_nm_grains": 54, "lattice_thermal_diffusivity_mm2_per_s": 8.2, "isochoric_heat_capacity_MJ_per_m3_K": 1.49, "heat_carriers": {"median_free_path_nm": 170, "median_speed_km_per_s": 2.2, "median_lifetime_ps": 62, "percent_of_heat_capacity_that_carries_half_the_heat": 0.99}, "frequency_below_which_heat_is_carried_cm-1": {"50%": 42, "90%": 103}, "percent_of_heat_by_frequency_cm-1": {"0 to 20": 10, "20 to 40": 36, "40 to 60": 26, "60 to 80": 12, "80 to 100": 5, "100 to 120": 4, "120 to 140": 4, "over 140": 3}, "percent_of_heat_by_branch": {"1": 32, "2": 20, "3": 24, "4": 4, "5": 4, "6": 3, "7 to 24": 13}, "modes_that_carry_the_most_heat": [{"branch": 3, "at": "q = (1/11, 0, 0)", "equivalent_wavevectors": 4, "frequency_cm-1": 23, "speed_km_per_s": 4.3, "lifetime_ps": 330, "percent_of_heat": 6.0}, {"branch": 1, "at": "q = (1/11, 0, 1/5)", "equivalent_wavevectors": 8, "frequency_cm-1": 17, "speed_km_per_s": 2.2, "lifetime_ps": 570, "percent_of_heat": 5.0}, {"branch": 3, "at": "q = (1/11, 0, 1/5)", "equivalent_wavevectors": 8, "frequency_cm-1": 36, "speed_km_per_s": 4.5, "lifetime_ps": 96, "percent_of_heat": 3.4}, {"branch": 3, "at": "q = (0, 0, 1/5)", "equivalent_wavevectors": 2, "frequency_cm-1": 25, "speed_km_per_s": 4.4, "lifetime_ps": 260, "percent_of_heat": 2.7}, {"branch": 1, "at": "q = (2/11, 1/11, 1/5)", "equivalent_wavevectors": 16, "frequency_cm-1": 30, "speed_km_per_s": 2.4, "lifetime_ps": 150, "percent_of_heat": 2.3}, {"branch": 1, "at": "q = (1/11, 1/11, 0)", "equivalent_wavevectors": 4, "frequency_cm-1": 15, "speed_km_per_s": 2.1, "lifetime_ps": 560, "percent_of_heat": 2.1}, {"branch": 3, "at": "q = (1/11, 1/11, 0)", "equivalent_wavevectors": 4, "frequency_cm-1": 35, "speed_km_per_s": 4.6, "lifetime_ps": 96, "percent_of_heat": 1.7}, {"branch": 1, "at": "q = (2/11, 0, 1/5)", "equivalent_wavevectors": 8, "frequency_cm-1": 28, "speed_km_per_s": 2.5, "lifetime_ps": 190, "percent_of_heat": 1.6}], "heat_capacity_weighted_anharmonic_linewidth_percent_of_frequency": 0.59, "cubic_forces_at_classical_thermal_displacements_percent_of_harmonic": 17, "four_phonon_percent_of_heat_carrying_phonons_scattering": 10, "tunnelling_percent_of_conductivity": 1}, "ground_state": {"method": "r²SCAN+rVV10", "program": "dft", "energy_above_hull_meV_per_atom": 28, "magnetic_order": "none"}, "notes_on_the_results": {"notes": ["The conductivity would be 12% higher without four-phonon scattering, and unchanged in the relaxation-time approximation.", "Our own correction for the longest sound waves, which phono3py's mesh samples poorly, gives 11% of the conductivity.", "By the fitted force constants, the lowest optical mode at Γ is 62 cm⁻¹, moving the atoms mostly perpendicular to c, with 55% of its kinetic energy on Ga and 42% on Te; and the lowest mode of the waves that double the cell, at q = (1/2, 1/2, 0), is 48 cm⁻¹, moving the atoms mostly perpendicular to c, with 49% of its kinetic energy on Ga and 44% on Te.", "A separate calculation of its harmonic spectrum, by frozen waves, found no imaginary mode at its own wavevectors."]}, "run_times": {"this_property": ["Drawing of randomly displaced supercells: 1 s on 4 vCPUs (AMD EPYC).", "r²SCAN+rVV10 single point, 39 runs: from 8 s (24 atoms, 9 k-points) to 83 s (40 atoms, 16 k-points) on 4 vCPUs, summing to 15 min.", "r²SCAN+rVV10 single point, 105 runs: from 6 s (32 atoms, 9 k-points) to 35 s (40 atoms, 12 k-points) on 16 vCPUs, summing to 23 min.", "r²SCAN DFPT permittivity and Born charges with their ground state (8 atoms, 147 k-points, 8×8×8 k-mesh for the density and further k-points of its own for the field's response): 2.3 min on 4 vCPUs (AMD EPYC 9R45).", "phono3py and FourPhonon, phonon Boltzmann transport with three-phonon scattering and randomly sampled four-phonon processes, after a fit of force constants to given forces (8 atoms, 1,210 three-phonon q-points): 3.2 min on 16 vCPUs (AMD EPYC).", "Together these used 8.1 vCPU-hours."]}}